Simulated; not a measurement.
{"material": "amorphous Sc₀.₇Zr₀.₃O₁.₆₅ on GaN", "family": "amorphous insulators on GaN and silicon carbide", "design": {"channel": "GaN", "host": "Sc", "guest": "Zr", "share": 0.3, "nitrogen": 0}, "what": "one cell of amorphous Sc₀.₇Zr₀.₃O₁.₆₅", "formula": "Sc28Zr12O66", "method": "Quenched from the melt with the learned potential PET-MAD, which also gave the vibrations, and relaxed with its cell in r²SCAN (our DFT code). The gap with vibrations is from one snapshot, so its difference from the gap at rest is noisy. A gap is at Γ. It passes over one filled level for every 20 anions, and up to as many empty ones that are spread over fewer than ten atoms. The optical permittivity is from r²SCAN in VASP.", "check_against_measurements": {"summary": "Barriers for holes were compared with 18 photoemission values from three groups, mostly of simple oxides on GaN. A change of insulator within one group's values was 0.63 eV off, against 1.03 eV for predicting no change, but among the metal oxides alone it was hardly better than predicting no change. Barriers for electrons failed the same check (1.6 eV off, no better than no change), and oxynitrides, the interface's own dipole and the other properties are unchecked.", "properties": {"barrier for holes": {"bar": "missed, with an error in a change of 0.63 eV, where 0.5 was allowed and predicting no change gives 1.03", "least_change_taken_as_resolved": "0.65 eV"}}, "failed": {"barrier for electrons": "an error in a change of 1.63 eV, against a bar of 0.50 and 1.60 for predicting no change"}}, "known_limit": "Against 12 measured cases on GaN and SiC, ten of this method's conduction edges were within about 0.8 eV, as often high as low. MgO's was about 3 eV too low, and that of an oxide of Al and Ti 1.5 eV too high. So a change in the barrier for electrons between insulators was no better than predicting none.", "caveats": ["By our own rule, a cell is partly crystallised if its cations' strongest Bragg peak is over half a perfect crystal's. Glassy ones have 0.15 to 0.4 of it, and some lie between.", "The hybrid's gaps of these glasses can miss those of real films by about 2 eV either way. Silica's is 9.9 eV against a measured 8.9 (Afanas'ev and Stesmans, 2000), and MgO's barriers on GaN are 2.3 eV for holes and 0.1 for electrons, against a measured 1.2 and 2.8 (Supardan and colleagues, 2019)."], "quench_ps": 13.8, "partly_crystallised": false, "density_g_cm3": 4.084, "optical_permittivity_zz": 4.188, "gap_ev": {"r2scan": 4.344, "hse06": 5.478, "dielectric_dependent_pbe0": 6.133, "dielectric_dependent_pbe0_with_vibrations": 6.037}, "cations": {"Sc": {"anions_around": 6.0, "median_bond_angstrom": 2.126}, "Zr": {"anions_around": 6.167, "median_bond_angstrom": 2.112}}, "largest_force_left_ev_angstrom": 0.023, "structure_from_learned_potential": {"lattice_angstrom": [[11.244, 0.0, 0.0], [0.0, 11.244, 0.0], [0.0, 0.0, 11.244]], "sites_fractional": [["Zr", 0.7579, 0.1553, 0.5771], ["Sc", 0.411, 0.7119, 0.1046], ["Sc", 0.9583, 0.561, 0.2969], ["Zr", 0.8686, 0.8591, 0.7312], ["O", 0.7352, 0.2769, 0.9527], ["Zr", 0.2272, 0.2855, 0.6715], ["Zr", 0.7104, 0.3719, 0.7872], ["Sc", 0.3891, 0.4459, 0.9188], ["O", 0.5748, 0.1786, 0.1794], ["O", 0.3895, 0.194, 0.6057], ["O", 0.5305, 0.6742, 0.2393], ["Zr", 0.3912, 0.0089, 0.5045], ["O", 0.6349, 0.735, 0.5059], ["Zr", 0.6008, 0.1006, 0.3332], ["O", 0.3077, 0.5867, 0.0245], ["O", 0.1485, 0.622, 0.7009], ["O", 0.3312, 0.0454, 0.8707], ["O", 0.4085, 0.3419, 0.0601], ["O", 0.8864, 0.76, 0.5656], ["Sc", 0.5652, 0.8161, 0.3606], ["O", 0.2237, 0.0337, 0.4236], ["Sc", 0.4605, 0.1307, 0.7648], ["O", 0.9153, 0.5814, 0.1226], ["O", 0.7712, 0.0539, 0.3369], ["O", 0.97, 0.9388, 0.2618], ["Zr", 0.6356, 0.5349, 0.2932], ["Sc", 0.4255, 0.8675, 0.8368], ["Sc", 0.2688, 0.1641, 0.2978], ["O", 0.1252, 0.8138, 0.9868], ["Sc", 0.2248, 0.9169, 0.0997], ["Sc", 0.4976, 0.0246, 0.0887], ["O", 0.6562, 0.5106, 0.6782], ["O", 0.1357, 0.2935, 0.5088], ["O", 0.7517, 0.8236, 0.3005], ["O", 0.5793, 0.9603, 0.8341], ["O", 0.8866, 0.1184, 0.144], ["Sc", 0.9702, 0.3616, 0.5707], ["O", 0.9112, 0.5359, 0.63], ["O", 0.0776, 0.3736, 0.7259], ["Sc", 0.826, 0.4413, 0.0424], ["Sc", 0.5623, 0.6245, 0.7927], ["O", 0.8236, 0.8066, 0.0506], ["O", 0.0101, 0.7137, 0.3605], ["O", 0.3235, 0.4307, 0.5716], ["Sc", 0.3211, 0.6163, 0.6308], ["Sc", 0.1289, 0.4625, 0.0793], ["O", 0.1274, 0.8284, 0.5245], ["Sc", 0.4505, 0.3112, 0.4714], ["O", 0.1192, 0.057, 0.9888], ["O", 0.3159, 0.3309, 0.3402], ["Sc", 0.7563, 0.6164, 0.5671], ["O", 0.1306, 0.497, 0.2497], ["O", 0.9699, 0.3567, 0.0832], ["O", 0.3857, 0.8761, 0.0274], ["O", 0.5153, 0.159, 0.9525], ["Zr", 0.8938, 0.8483, 0.3994], ["Sc", 0.2284, 0.7828, 0.3833], ["O", 0.836, 0.4759, 0.8696], ["O", 0.3375, 0.2924, 0.824], ["O", 0.8338, 0.2872, 0.6768], ["O", 0.569, 0.9702, 0.4735], ["O", 0.4362, 0.9708, 0.6705], ["O", 0.638, 0.1933, 0.7373], ["Sc", 0.8046, 0.9428, 0.1636], ["O", 0.4278, 0.1429, 0.3833], ["Sc", 0.968, 0.7178, 0.0036], ["Sc", 0.5794, 0.305, 0.0562], ["O", 0.5651, 0.4472, 0.8904], ["O", 0.0274, 0.4905, 0.4528], ["O", 0.179, 0.3006, 0.026], ["O", 0.6256, 0.2182, 0.4804], ["O", 0.7033, 0.7577, 0.7538], ["Sc", 0.2138, 0.672, 0.8779], ["O", 0.5343, 0.9517, 0.2448], ["Sc", 0.3201, 0.1987, 0.988], ["Sc", 0.5989, 0.8656, 0.6322], ["O", 0.8151, 0.9669, 0.863], ["Sc", 0.6931, 0.0976, 0.8971], ["O", 0.1771, 0.107, 0.6933], ["Sc", 0.9915, 0.5317, 0.7871], ["O", 0.3167, 0.0842, 0.1406], ["O", 0.9501, 0.0122, 0.4818], ["O", 0.3858, 0.8358, 0.44], ["Sc", 0.6889, 0.8391, 0.9337], ["O", 0.028, 0.9388, 0.7205], ["O", 0.2688, 0.7874, 0.2084], ["Zr", 0.035, 0.191, 0.0781], ["O", 0.5403, 0.4465, 0.3987], ["O", 0.0812, 0.5677, 0.9432], ["O", 0.7874, 0.56, 0.3857], ["O", 0.9364, 0.7169, 0.8288], ["Zr", 0.1643, 0.9777, 0.8315], ["O", 0.2554, 0.8283, 0.7947], ["O", 0.3622, 0.5737, 0.7974], ["Sc", 0.0479, 0.6586, 0.5488], ["O", 0.6774, 0.4373, 0.1495], ["O", 0.5388, 0.7282, 0.943], ["Sc", 0.1034, 0.9969, 0.561], ["O", 0.2313, 0.6214, 0.4653], ["O", 0.4682, 0.7388, 0.6929], ["O", 0.0917, 0.1845, 0.2468], ["Zr", 0.9395, 0.1187, 0.3311], ["O", 0.7546, 0.9789, 0.627], ["O", 0.6691, 0.985, 0.0473], ["Zr", 0.201, 0.444, 0.4144], ["O", 0.8851, 0.2384, 0.4574]]}, "structure_after_r2scan": {"lattice_angstrom": [[11.422, -0.315, 0.074], [-0.315, 10.645, -0.293], [0.074, -0.293, 11.417]], "sites_fractional": [["Zr", 0.7443, 0.1589, 0.579], ["Sc", 0.3872, 0.7114, 0.1275], ["Sc", 0.9786, 0.5576, 0.299], ["Zr", 0.8744, 0.8692, 0.7299], ["O", 0.7327, 0.2843, 0.9579], ["Zr", 0.2396, 0.2979, 0.6653], ["Zr", 0.7103, 0.376, 0.793], ["Sc", 0.3879, 0.453, 0.9234], ["O", 0.5806, 0.1916, 0.1841], ["O", 0.4112, 0.2217, 0.6107], ["O", 0.5012, 0.6715, 0.249], ["Zr", 0.3872, 0.0259, 0.5221], ["O", 0.6598, 0.7526, 0.494], ["Zr", 0.6008, 0.1161, 0.337], ["O", 0.2889, 0.5843, 0.0247], ["O", 0.1381, 0.616, 0.701], ["O", 0.3325, 0.038, 0.8773], ["O", 0.4109, 0.3521, 0.0611], ["O", 0.891, 0.7593, 0.5695], ["Sc", 0.5474, 0.8242, 0.37], ["O", 0.2268, 0.0148, 0.4203], ["Sc", 0.454, 0.1507, 0.7724], ["O", 0.9481, 0.5874, 0.1269], ["O", 0.7556, 0.0333, 0.3358], ["O", 0.9287, 0.8955, 0.2513], ["Zr", 0.6514, 0.5772, 0.2897], ["Sc", 0.4312, 0.8647, 0.8395], ["Sc", 0.2699, 0.1618, 0.3076], ["O", 0.1314, 0.8168, 0.9691], ["Sc", 0.2285, 0.9217, 0.0907], ["Sc", 0.4983, 0.0282, 0.097], ["O", 0.6517, 0.4937, 0.6718], ["O", 0.1476, 0.2753, 0.5053], ["O", 0.7155, 0.7787, 0.2762], ["O", 0.5915, 0.944, 0.8209], ["O", 0.886, 0.0932, 0.1449], ["Sc", 0.9768, 0.3463, 0.568], ["O", 0.9075, 0.5284, 0.6249], ["O", 0.0808, 0.3633, 0.7178], ["Sc", 0.8328, 0.4428, 0.0454], ["Sc", 0.5461, 0.6098, 0.7715], ["O", 0.8091, 0.7803, 0.0356], ["O", 0.0253, 0.721, 0.3761], ["O", 0.3251, 0.4453, 0.568], ["Sc", 0.3076, 0.653, 0.6339], ["Sc", 0.1221, 0.4757, 0.0814], ["O", 0.1477, 0.8336, 0.56], ["Sc", 0.4642, 0.3409, 0.4714], ["O", 0.1304, 0.0607, 0.9813], ["O", 0.3287, 0.341, 0.3408], ["Sc", 0.7545, 0.6154, 0.577], ["O", 0.1436, 0.4987, 0.2536], ["O", 0.9647, 0.3482, 0.0918], ["O", 0.3862, 0.8683, 0.0299], ["O", 0.516, 0.1555, 0.9578], ["Zr", 0.8585, 0.8056, 0.3941], ["Sc", 0.2186, 0.8038, 0.3923], ["O", 0.8355, 0.4919, 0.8787], ["O", 0.3289, 0.2901, 0.8319], ["O", 0.8335, 0.2914, 0.6796], ["O", 0.5683, 0.9917, 0.4878], ["O", 0.4418, 0.9816, 0.6794], ["O", 0.6346, 0.1924, 0.7429], ["Sc", 0.7771, 0.9153, 0.1608], ["O", 0.4281, 0.1496, 0.3903], ["Sc", 0.9667, 0.7199, 0.994], ["Sc", 0.5777, 0.3176, 0.0589], ["O", 0.5598, 0.444, 0.8825], ["O", 0.0305, 0.4758, 0.45], ["O", 0.177, 0.3058, 0.0412], ["O", 0.6333, 0.244, 0.4761], ["O", 0.7076, 0.7433, 0.7359], ["Sc", 0.2118, 0.6612, 0.8753], ["O", 0.5279, 0.9529, 0.2502], ["Sc", 0.3099, 0.1992, 0.9967], ["Sc", 0.6027, 0.8772, 0.6351], ["O", 0.8151, 0.9685, 0.8689], ["Sc", 0.6893, 0.093, 0.9002], ["O", 0.2201, 0.0961, 0.675], ["Sc", 0.9875, 0.5265, 0.7796], ["O", 0.32, 0.0892, 0.1451], ["O", 0.9583, 0.9721, 0.4605], ["O", 0.3846, 0.8398, 0.4506], ["Sc", 0.6874, 0.8192, 0.9181], ["O", 0.0247, 0.9783, 0.7248], ["O", 0.2543, 0.799, 0.2123], ["Zr", 0.0339, 0.1806, 0.086], ["O", 0.5695, 0.4794, 0.4058], ["O", 0.0715, 0.5624, 0.9344], ["O", 0.8132, 0.5955, 0.381], ["O", 0.9444, 0.7291, 0.8191], ["Zr", 0.1722, 0.966, 0.821], ["O", 0.2662, 0.812, 0.7793], ["O", 0.3525, 0.5675, 0.7908], ["Sc", 0.0451, 0.6603, 0.5533], ["O", 0.6857, 0.4637, 0.1479], ["O", 0.5315, 0.7182, 0.9199], ["Sc", 0.1003, 0.0054, 0.5588], ["O", 0.2291, 0.6311, 0.4693], ["O", 0.4714, 0.7373, 0.6781], ["O", 0.0917, 0.1576, 0.2499], ["Zr", 0.9325, 0.0842, 0.3268], ["O", 0.7635, 0.9835, 0.6297], ["O", 0.6557, 0.9698, 0.0407], ["Zr", 0.2063, 0.4462, 0.4147], ["O", 0.8887, 0.2093, 0.4665]]}, "run_times": ["r²SCAN and HSE06 on the channel's crystal in our DFT code (4 atoms): 11 s on 16 vCPUs (Intel Xeon).", "melt, quench and vibrations of the glass with PET-MAD, 6 runs (106 atoms): 1,448 to 1,593 s each on 4 vCPUs (AMD EPYC, Intel Xeon).", "r²SCAN relaxation of the glass in our DFT code, 6 runs (106 atoms): 140 to 406 s each on 16 vCPUs (AMD EPYC, Intel Xeon).", "levels of the glass in our DFT code, once with HSE06 and twice with dielectric-dependent PBE0, 6 runs (106 atoms): 230 to 471 s each on 16 vCPUs (AMD EPYC, Intel Xeon).", "melt and quench of the insulator on the channel with PET-MAD, 10 runs (283 atoms): 619 to 1,428 s each on 16 vCPUs (AMD EPYC, Intel Xeon).", "r²SCAN relaxation of the stack in our DFT code, 10 runs (373 atoms): 286 to 823 s each on 16 vCPUs (AMD EPYC, Intel Xeon)."]}